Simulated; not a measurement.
{"film": "amorphous In–Ga–Zn oxide (In:Ga:Zn = 3:1:2)", "defect": "one added H", "method": "Plane-wave PAW DFT in VASP 6.6.1, with the potentials In_d, Ga_d_GW, Zn, O and H, at 450 eV, in a periodic amorphous cell of about 72 metal atoms, made self-consistent at the one k-point (¼, ¼, ¼). Each run begins with a rough one in PBEsol, which in a charged cell gives a BRMIX warning, as it starts from neutral atoms. Every run is a single point at a structure that r²SCAN relaxed in our DFT code, in a cell that a learned potential had quenched. A defect's structure is a minimum from a search about one site. It needn't be the lowest there, nor its charge the stable one. The cell has one defect for about 100 O, and a uniform background cancels any charge. Its O are matched to the perfect film's by the least movement, which also names any vacant site, and a distance from the defect is from the nearest of that site and its H. r²SCAN and LAK are meta-GGAs, and HSE06 is a screened hybrid. A quadrupole coupling, as NMR sees it, is C_Q = eQV_zz/h, where V_zz is the largest principal value in size of the electric field gradient at the nucleus, with the atoms at rest and no spin. η is that tensor's asymmetry, from 0 to 1, and near 1 the sign of C_Q means little. Q is 2.85783 for ²H, −25.58 for ¹⁷O, 772 for ¹¹⁵In, 107 for ⁷¹Ga and 122 for ⁶⁷Zn, in mb (Pyykkö, Mol. Phys. 116, 1328, 2018), the last good to 8%. The cores are frozen, so their polarisation is left out. The atoms described are any H, any hydroxyl's O, the nearest metal to any H on metal and, where electrons are trapped, the nearby metal or pair of metals whose spheres gain most s electrons in r²SCAN. Beside an H, those must also match the metals that hold the electrons in our DFT code. If that leaves no O or no metal, the most changed one is added, which is that within 4 Å whose 1s level the defect moves most, up or down. In, Ga and Zn count as bonded to O within 2.65, 2.35 and 2.5 Å, and to H within 2.45, 2.2 and 2.25, and H to O within 1.3.", "film's_making": "The film is modelled by 7 cubic, periodic and stoichiometric cells of 168 atoms, with no surface and no hydrogen of their own. A learned potential cooled each from a melt, at 10 K/ps from 1,900 to 700 K, at no pressure. 1 more of this film's cells was dropped for beginning to crystallise. r²SCAN relaxed the cells to zero pressure, though a cube keeps a shear stress of about 1 GPa, and aged them: it put a vacancy (neutral, and +2) or a proton at each O, or a hydride beside each metal atom, relaxed, undid that and relaxed again, and kept any form that was over 0.04 eV lower with no O–O or metal–metal bond. A wider search can still find lower ones. A sputtered or ALD film isn't made so, and its structure may differ.", "known_errors": "Against PySCF's r²SCAN with all electrons in 11 small molecules, the gradients at In, Ga and Zn were on average 10 to 12% too small with the usual potentials, and 2 to 4% with semicore ones, which free the next s and p shells. With either they were about 4% too small at O, and 3% too large at H. In four cells of amorphous InGaZnO₄, semicore potentials raised In's by 10%, Ga's by 9% and Zn's by 4%. No value here is corrected for that. In five defects' cells with the usual potentials, a cutoff of 600 eV or four k-points moved an element's in r²SCAN by under 1% on average. No larger cell was tried, and no second code has repeated a film.", "lab_check": "Against seven measured couplings of Zn, Ga and O in crystalline oxides and hydroxides, r²SCAN's median miss was 20%, which misses our bar of 15%, LAK's 20% and HSE06's 18%. r²SCAN's were 20 to 26% too small at three Ga, 43% at the one Zn, and up to 17% too large at three O. With semicore potentials, which we tried afterwards, its median miss was 18%. We found none at In or H, or in a film.", "series": "Quadrupole couplings: added H atoms in amorphous In–Ga–Zn oxide (In:Ga:Zn = 3:1:2)", "cell": {"name": "cell 2, site 143", "atoms_with_no_defect": "In36 Ga12 Zn24 O96", "side_Å": 12.87, "film's_density_g/cm³": 6.19}, "charge": "−1", "hydrogen_is": "a hydroxyl", "atoms_within_4_Å_of_the_defect_or_described_below,_by_their_numbers_in_this_cell,_xyz_in_Å": "H 168: 0.00 0.00 0.00; O 94: 0.17 0.44 -0.86; O 118: -1.27 -1.24 0.90; Zn 71: -1.89 0.52 -1.21; Zn 49: -0.38 -2.41 -0.23; O 72: 0.20 2.09 1.51; In 29: 1.33 2.39 -0.35; In 10: 1.52 -0.68 -2.21; O 124: 1.58 -0.98 2.14; O 163: 1.43 -2.36 -0.89; O 143: -2.61 1.15 0.49; Zn 58: 1.64 0.99 2.18; Zn 70: -0.29 -1.55 2.54; Zn 66: 2.63 -1.77 0.78; O 102: 2.90 1.50 0.71; In 32: -1.70 1.59 2.46; O 100: 2.40 1.46 -2.18; In 26: -3.46 -0.99 0.80; O 80: -1.94 1.83 -2.60; O 117: -3.36 -0.80 -1.45; O 135: -1.63 -2.97 -1.64; O 151: -1.01 -0.10 3.65; O 126: 0.16 -0.78 -3.73; In 4: -3.86 -0.68 3.63", "about_this_form": ["In r²SCAN this form's highest filled level lies over the conduction edge or within 0.3 eV of it, so in a larger cell the band may take its electrons.", "Its H is bonded as at charge +1, and metals nearby trap the two further electrons. Except in Ga-rich films with no In, such forms nearly always lie over their site's form at +1 in HSE06, even with the Fermi level at the conduction edge."], "nuclei": [{"nucleus": "²H of atom 168", "is": "a hydroxyl's H", "neighbours_(and_how_many_O_each_metal_has)": "nearest O at 0.984 and 1.99 Å; its O has Zn at 2.09 Å (4 O), In at 2.20 Å (5 O), In at 2.33 Å (6 O)", "C_Q_MHz": {"r²SCAN": 0.244, "LAK": 0.243, "HSE06": 0.245}, "η": {"r²SCAN": 0.02, "LAK": 0.02, "HSE06": 0.02}}, {"nucleus": "¹⁷O of atom 94", "is": "a hydroxyl's O", "neighbours_(and_how_many_O_each_metal_has)": "Zn at 2.09 Å (4 O), In at 2.20 Å (5 O), In at 2.33 Å (6 O); H at 0.984 Å", "from_the_defect_Å": 0.98, "in_the_perfect_film": "Zn at 2.02 Å (4 O), Zn at 2.07 Å (4 O), In at 2.14 Å (5 O), In at 2.23 Å (5 O)", "moved_from_there_Å": 0.31, "in_the_perfect_film_in_r²SCAN": {"C_Q_MHz": 3.99, "η": 0.39}, "C_Q_MHz": {"r²SCAN": -4.96, "LAK": -5.29, "HSE06": -4.93}, "η": {"r²SCAN": 0.22, "LAK": 0.2, "HSE06": 0.2}}, {"nucleus": "¹¹⁵In of atom 4", "is": "a metal with a share of the trapped electrons", "neighbours": "O at 2.05, 2.18, 2.23 and 2.25 Å; nearest metal In at 2.88 Å", "from_the_defect_Å": 5.35, "in_the_perfect_film": "O at 2.01, 2.08, 2.12, 2.15 and 2.22 Å; nearest metal Ga at 3.06 Å", "moved_from_there_Å": 0.83, "s_electrons_gained_in_r²SCAN": 0.1, "in_the_perfect_film_in_r²SCAN": {"C_Q_MHz": -262, "η": 0.2}, "C_Q_MHz": {"r²SCAN": -237, "LAK": -252, "HSE06": -259}, "η": {"r²SCAN": 0.93, "LAK": 0.84, "HSE06": 0.87}}, {"nucleus": "¹¹⁵In of atom 26", "is": "a metal with a share of the trapped electrons", "neighbours": "O at 2.18, 2.21, 2.27, 2.29 and 2.33 Å; nearest metal In at 2.88 Å", "from_the_defect_Å": 3.69, "in_the_perfect_film": "O at 2.14, 2.18, 2.21, 2.23, 2.24 and 2.24 Å; nearest metal Zn at 3.00 Å", "moved_from_there_Å": 0.19, "s_electrons_gained_in_r²SCAN": 0.1, "in_the_perfect_film_in_r²SCAN": {"C_Q_MHz": 137, "η": 0.77}, "C_Q_MHz": {"r²SCAN": -99, "LAK": -118, "HSE06": -118}, "η": {"r²SCAN": 0.04, "LAK": 0.04, "HSE06": 0.04}}], "other_atoms_within_4_Å": {"columns": "the atom (and its neighbours), its distance from the defect in Å, C_Q in MHz in the perfect film in r²SCAN, the same here in r²SCAN, LAK and HSE06, and η here in r²SCAN", "rows": ["O 118 (InZn2, was In2Zn2) 1.99 -2.43 2.76 2.53 2.91 0.85", "Zn 71 (4 O) 2.30 -14.7 17.9 18.4 18.1 0.80", "Zn 49 (4 O) 2.45 -26.7 -23.4 -23.7 -24.7 0.81", "O 72 (In2Zn2) 2.59 3.45 3.80 3.57 3.98 0.52", "In 29 (6 O, was 5 O) 2.76 -207 -340 -340 -363 0.54", "In 10 (5 O) 2.76 212 181 179 191 0.76", "O 124 (InZn3) 2.83 2.05 1.81 1.72 1.83 0.56", "O 163 (InGaZn2) 2.90 -3.57 -3.46 -3.35 -3.67 0.12", "O 143 (In3Zn) 2.90 -3.13 2.98 2.77 3.20 0.93", "Zn 58 (4 O) 2.90 -14.0 -14.5 -14.7 -15.0 0.84", "Zn 70 (4 O) 2.99 6.0 -9.3 -9.5 -9.8 0.30", "Zn 66 (5 O) 3.27 -26.9 -27.6 -28.0 -28.9 0.42", "O 102 (In2Zn) 3.34 -2.47 -2.41 -2.22 -2.60 0.26", "In 32 (6 O) 3.38 -141 232 231 244 0.44", "O 100 (In2GaZn) 3.55 2.44 2.40 2.25 2.54 0.12", "O 80 (In2Zn2) 3.73 -1.85 1.82 1.72 1.88 0.79", "O 117 (In2GaZn) 3.75 1.93 2.02 1.95 2.09 0.41", "O 135 (InGaZn2) 3.76 -2.10 -3.14 -3.02 -3.32 0.70", "O 151 (InGaZn) 3.79 5.10 -4.92 -4.73 -5.18 0.86", "O 126 (In2Zn) 3.82 5.15 5.17 4.76 5.45 0.42"]}, "run_times": ["r²SCAN ground state, with core levels and field gradients, in VASP, 2 runs (168 to 169 atoms): 549 to 669 s each on 16 vCPUs (AMD EPYC).", "LAK ground state, with core levels and field gradients, in VASP (169 atoms): 535 s on 16 vCPUs (AMD EPYC).", "HSE06 ground state, with core levels and field gradients, in VASP (169 atoms): 3,121 s on 16 vCPUs (Intel Xeon)."]}